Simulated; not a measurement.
{"formula": "LaScO3", "space_group": "R-3c", "property": "Seebeck coefficient against doping and temperature", "of": {"carriers": "holes"}, "method": {"name": "Boltzmann equation at a constant relaxation time, on r²SCAN's bands with spin–orbit coupling", "program": "The DFT code and BoltzTraP2 26.3.1", "known_error": "In our only tests with gaps over 1 eV in r²SCAN, on three oxides and TiCoSb, whose gaps reach 2.2 eV, it fell short of all 14 measured coefficients, typically by a third."}, "notes": ["BoltzTraP2 interpolated the bands from 84 k-points that symmetry leaves distinct, and misses further points near the edges by about 1 meV.", "Each mass is that of one parabolic band with as many holes and the same conductivity or Seebeck coefficient.", "The values without an axis are for grains of all orientations side by side.", "While one sign of carrier conducts, the coefficient depends on how the relaxation time changes with energy, and not on its length. The second set of values has scattering in proportion to the density of states, which in doped crystals missed measurements by more, nearly always falling short, and sometimes had the wrong sign.", "Doping only moves the Fermi level in the static crystal's bands, which is crude at 10²¹ per cm³. Phonon drag and polarons are left out, and whether the crystal can be so doped or so heated isn't calculated.", "The remaining notes are on the crystal's structure and ground state.", "The gap in r²SCAN is typically 20 to 30% too narrow, by our tests."], "caution": "Some of these results are doubtful; see the notes after them.", "values": {"net_doping_per_cm3": [1e+18, 1e+19, 1e+20, 1e+21], "seebeck_coefficient_microvolt_per_K": {"300 K": [497, 302, 136, 102], "600 K": [681, 484, 303, 190], "900 K": [815, 618, 424, 256]}, "seebeck_coefficient_with_scattering_by_density_of_states_microvolt_per_K": {"300 K": [428, 234, 67, -36], "600 K": [552, 355, 167, 20], "900 K": [652, 454, 259, 87]}, "seebeck_coefficient_by_axis_microvolt_per_K": {"a": {"300 K": [499, 305, 139, 103], "600 K": [690, 493, 312, 201], "900 K": [830, 632, 438, 270]}, "c": {"300 K": [495, 300, 133, 101], "600 K": [671, 475, 293, 179], "900 K": [798, 600, 407, 239]}}, "conductivity_over_relaxation_time_1e18_per_ohm_m_s": {"300 K": [0.025, 0.25, 2.2, 11], "600 K": [0.014, 0.14, 1.3, 9.2], "900 K": [0.0088, 0.088, 0.86, 7.5]}, "conductivity_over_relaxation_time_by_axis_1e18_per_ohm_m_s": {"a": {"300 K": [0.019, 0.18, 1.6, 8.8], "600 K": [0.011, 0.11, 1.0, 7.3], "900 K": [0.0072, 0.072, 0.7, 6.2]}, "c": {"300 K": [0.039, 0.38, 3.3, 16], "600 K": [0.021, 0.21, 1.9, 13], "900 K": [0.012, 0.12, 1.2, 10]}}, "fermi_level_below_the_valence_band_top_eV": {"300 K": [-0.08, -0.02, 0.06, 0.19], "600 K": [-0.26, -0.14, -0.01, 0.13], "900 K": [-0.49, -0.31, -0.13, 0.06]}, "conductivity_mass_in_electron_masses": {"300 K": [1.1, 1.1, 1.3, 2.5], "600 K": [2.0, 2.0, 2.1, 3.1], "900 K": [3.2, 3.2, 3.3, 3.8]}, "seebeck_mass_in_electron_masses": {"300 K": [1.0, 1.0, 1.1, 3.7], "600 K": [2.1, 2.2, 2.4, 4.4], "900 K": [4.0, 4.0, 4.2, 5.1]}, "highest_power_factor_over_relaxation_time_1e10_W_per_m_K2_s": {"300 K": 12, "600 K": 33, "900 K": 49}, "doping_at_that_power_factor_per_cm3": {"300 K": 1e+21, "600 K": 1e+21, "900 K": 1e+21}, "seebeck_coefficient_at_that_power_factor_microvolt_per_K": {"300 K": 102, "600 K": 190, "900 K": 256}, "gap_of_these_bands_eV": 4.62}, "structure": {"cell": {"a": 5.765, "c": 13.853}, "sites": [["La", "6a", 0, 0, 0.25], ["Sc", "6b", 0, 0, 0], ["O", "18e", 0.41, 0, 0.25]], "relaxed_in": "r²SCAN", "starting_structure": "a calculated one from the Open Quantum Materials Database"}, "ground_state": {"method": "r²SCAN", "program": "dft", "energy_above_hull_meV_per_atom": 22, "magnetic_order": "none"}, "notes_on_the_results": {"notes": ["The bands have a gap of 4.62 eV, against a gap of 4.62 eV without spin–orbit coupling. r²SCAN puts empty f bands too low and filled ones too high, so these results would be unreliable if the narrow f bands of La lay near a band edge, which this calculation doesn't tell.", "Within 0.3 eV of their top, the valence bands have maxima at Γ (one valley) and at the zone-boundary point k = (0.5, 0, 0.5) (3 valleys, 0.25 eV lower). Here k is in the reciprocal axes of the conventional cell. Valleys with a barrier of under 15 meV between them count as one.", "The highest power factor is sought among the dopings of 10¹⁷ to 10²¹ per cm³ that give the coefficient the carriers' own sign, and leave the Fermi level within 0.5 eV of the gap. At 300, 600 and 900 K it is still rising at one of those limits.", "The remaining notes are on the crystal's structure and ground state.", "The crystal lies 22 meV per atom above another structure of this formula, a measured one (COD 1532823) in space group Pnma."]}, "run_times": {"this_property": ["r²SCAN+SOC single point with band energies, 2 runs (10 atoms, 4×4×4 k-mesh): 10 s (bands at 44 k-points) and 10 s (bands at 65 k-points) on 16 vCPUs (AMD EPYC).", "r²SCAN+SOC single point with band energies (10 atoms, 4×4×4 k-mesh, bands at 3 k-points): 9 s on 4 vCPUs (AMD EPYC).", "BoltzTraP2, band interpolation and Boltzmann transport (10 atoms, 18 bands, 84 irreducible k-points): 8 s on 4 vCPUs (Intel Xeon).", "BoltzTraP2, band interpolation and search for valleys (10 atoms, 18 bands, 84 irreducible k-points): 2 s on 4 vCPUs (Intel Xeon).", "Together these used 6.6 vCPU-minutes."]}}